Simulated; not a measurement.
{"material": "amorphous SiO₂/largely crystalline HfO₂ with an oxide layer of 75% B and 25% Ga", "family": "dipole layers between amorphous silica and largely crystalline hafnia", "design": {"dopant": "B", "codopant": "Ga", "share": 25}, "added_cations_1e14_per_cm2": {"B": 5.44, "Ga": 1.81}, "method": "Learned potentials made this structure. NEP89 quenched the two films, and PET-MAD relaxed them, and then, with every mass set to 25 u, melted the middle of the stack at 5000 K, held it at 3200 K for 4.5 ps, cooled it to 1400 K in 9 ps and then to 100 K, and relaxed it. r²SCAN at 500 eV (PAW, Γ point, dipole correction) then relaxed it for up to 12 steps, towards 0.12 eV/Å. Atoms tagged 0 stayed where the potentials put them, and those tagged 2 moved as one body. The undoped stacks' and crystalline oxides' values were calculated beforehand in the DFT code, with the same PAW files. A threshold shift is the vacuum step of a blank, which is the same stack with a layer of HfO₂, less this stack's.", "check_against_measurements": "This method missed its check: for six elements, differences between mean shifts were 0.32 V off, where 0.25 was allowed and predicting no change gives 0.44. That supports a large change's direction, and not its size. The other quantities are unchecked. No measured shift was compared for B. No measured shift was compared for Ga.", "limits": "There is no silicon channel, gate metal or fixed charge, and the layer was put at the interface by hand. The potentials have no explicit long-range electrostatics. PET-MAD's energies favour large dipoles more than r²SCAN's do, so it probably exaggerates differences between layers. The slab's free faces can set its gap. The melt's height is fixed by an assumed volume for each oxide, which the added thickness mostly repeats.", "note": "This is one small glass. Its step scatters from glass to glass by 0.6 to 1.2 V, depending on the layer, so only the mean of many is a prediction. A state's shares are as the DFT code divides it among the atoms, and another division would give other shares.", "zero_of_the_shifts": "The blank only adds HfO₂ to HfO₂, which should shift nothing, yet its vacuum step lies 0.26 ± 0.05 V from that of the stack with no layer, for an unknown cause. So the zero of these shifts is unsure by about that much, and those from the blank were mostly more negative than the measured ones.", "threshold_shift_of_all_cells_V": {"mean": 0.026, "standard_error": 0.08, "cells": 128, "mean_from_the_stack_with_no_layer": 0.29}, "r2SCAN": {"vacuum_step_hafnia_less_silica_eV": -2.022, "slab_gap_eV": 4.026, "highest_filled_state_shares": {"Si": 0.0, "O": 0.95, "Hf": 0.04, "B": 0.01, "Ga": 0.0}, "lowest_empty_state_shares": {"Si": 0.0, "O": 0.4, "Hf": 0.6, "B": 0.0, "Ga": 0.0}, "threshold_shift_V": 1.17, "largest_force_left_eV_per_angstrom": 0.058, "dopants": {"B": {"effective_coordination_number": 2.8, "oxygen_bond_angstrom": 1.351, "share_of_its_oxygens_on_Si": 0.24, "share_of_its_oxygens_on_Hf": 0.76}, "Ga": {"effective_coordination_number": 4.18, "oxygen_bond_angstrom": 1.884, "share_of_its_oxygens_on_Si": 0.22, "share_of_its_oxygens_on_Hf": 0.89}}, "Si_O_Si_bridges": 45, "oxygens_on_one_Si": 6, "O_O_bonds": 0}, "structure_from_the_learned_potentials": {"cell_angstrom": [10.5, 10.5, 29.0], "elements": "Si O Si O O O O O O Si O O O O Si Si O Si O Si O O O O Si O Si Si O O Si O O Si Si Si O O O Si O Si O O O Si Si Si Si O O O O O O O O O O O Si Si O O Si O O Si O O O O O O O Hf Hf O O Hf O O O Hf O O Hf O Hf O O Hf O Hf O O Hf Hf O O Hf O O Hf O O O O Hf Hf Hf O O O O O Hf O Hf O O O O O O O O Hf Hf O O O Hf Hf Hf O O O O O O Hf Hf O O B O B Ga O O O O B Ga O O O O B B O B O", "tags": "00010100001101010001111001111001111101100101001000011001000111011110001111212111112121212121211111221211212122221112212222211211122122121222122211111111111111111111", "positions_angstrom": [[9.522, 5.212, 6.652], [1.116, 10.161, 7.862], [8.882, 2.516, 6.645], [1.623, 10.076, 11.788], [2.77, 6.05, 5.819], [8.637, 3.981, 13.179], [8.828, 3.955, 5.868], [6.67, 3.954, 9.218], [2.35, 8.626, 5.937], [1.227, 9.735, 6.272], [0.513, 8.157, 13.031], [9.966, 5.933, 12.242], [7.623, 1.512, 6.378], [4.758, 8.231, 10.35], [9.323, 7.994, 6.591], [3.405, 4.444, 9.378], [2.025, 3.406, 5.557], [4.542, 7.228, 9.102], [2.175, 1.933, 7.608], [2.864, 0.472, 11.271], [7.335, 10.384, 11.067], [0.838, 1.892, 9.781], [2.583, 2.001, 11.723], [5.944, 7.46, 8.284], [6.15, 8.318, 6.904], [4.206, 10.282, 11.859], [9.772, 7.163, 13.266], [10.059, 8.338, 9.614], [2.906, 0.35, 9.648], [8.635, 5.38, 8.019], [1.447, 2.0, 6.15], [5.696, 8.401, 12.912], [6.084, 2.119, 11.174], [6.981, 7.752, 13.692], [9.565, 4.404, 11.928], [1.452, 2.887, 10.931], [1.71, 0.561, 5.429], [4.272, 3.126, 9.659], [5.454, 4.428, 14.759], [3.375, 7.465, 6.388], [9.518, 6.581, 5.809], [6.891, 1.059, 12.111], [7.717, 8.217, 6.484], [4.26, 5.768, 9.743], [3.365, 7.484, 8.013], [2.111, 4.739, 6.533], [1.52, 8.467, 11.837], [8.258, 4.146, 8.994], [6.875, 0.624, 7.544], [3.033, 4.495, 7.828], [9.944, 7.774, 8.098], [1.385, 10.474, 15.743], [0.331, 3.396, 11.95], [5.924, 9.937, 6.996], [8.842, 2.826, 8.243], [9.978, 9.975, 9.946], [4.935, 7.755, 5.932], [0.576, 4.932, 7.031], [10.242, 9.147, 5.903], [0.87, 7.839, 10.445], [8.33, 9.865, 9.915], [5.794, 2.657, 9.669], [5.98, 1.523, 8.536], [8.448, 8.215, 10.049], [4.466, 8.664, 11.875], [8.912, 4.341, 10.452], [8.381, 7.982, 12.94], [1.67, 0.915, 8.76], [10.326, 1.927, 6.273], [8.086, 10.448, 8.389], [2.089, 4.245, 10.295], [3.029, 7.933, 12.2], [8.697, 8.716, 19.74], [1.251, 3.045, 19.462], [1.348, 4.634, 23.566], [6.76, 2.276, 19.456], [8.354, 6.079, 22.036], [8.176, 3.662, 19.322], [5.798, 4.981, 17.394], [3.525, 8.004, 19.454], [2.653, 4.972, 15.927], [0.811, 5.87, 19.871], [6.597, 2.243, 21.56], [10.048, 4.271, 19.72], [1.342, 2.191, 23.503], [1.355, 0.656, 19.825], [3.097, 3.486, 23.142], [5.406, 3.879, 19.761], [6.598, 3.493, 23.146], [9.319, 6.45, 17.474], [4.852, 9.885, 23.563], [6.507, 5.621, 19.141], [10.095, 7.486, 21.545], [3.61, 3.092, 19.578], [7.864, 0.678, 19.885], [0.543, 1.47, 17.834], [6.854, 9.314, 19.607], [1.264, 9.998, 17.859], [6.602, 10.213, 21.749], [8.354, 9.891, 23.56], [4.695, 0.818, 17.268], [3.102, 4.957, 21.751], [5.156, 1.733, 15.387], [1.818, 3.693, 17.044], [10.098, 10.212, 21.739], [3.072, 4.676, 18.42], [3.096, 2.236, 21.555], [4.833, 1.358, 19.654], [4.852, 0.828, 22.04], [10.102, 8.74, 23.129], [1.349, 0.825, 22.028], [10.09, 2.24, 21.549], [7.858, 2.438, 14.789], [5.09, 9.961, 15.447], [3.255, 2.262, 17.696], [8.35, 2.198, 23.512], [4.852, 6.076, 22.039], [6.118, 0.575, 13.47], [3.103, 8.738, 23.133], [6.612, 7.491, 21.554], [3.105, 7.485, 21.55], [3.104, 10.209, 21.742], [4.846, 4.637, 23.571], [8.563, 5.985, 19.927], [4.889, 9.148, 20.087], [1.351, 7.443, 23.498], [6.306, 2.174, 17.528], [6.649, 3.438, 15.979], [10.078, 7.496, 19.242], [8.361, 7.447, 23.511], [6.601, 4.964, 21.757], [8.278, 4.562, 16.447], [8.349, 0.832, 22.034], [1.351, 6.071, 22.032], [5.65, 8.278, 16.647], [4.844, 2.194, 23.516], [10.379, 4.369, 17.611], [4.857, 7.444, 23.509], [8.351, 4.642, 23.567], [10.1, 4.958, 21.746], [1.456, 8.44, 19.221], [6.607, 8.741, 23.139], [10.097, 3.487, 23.138], [1.352, 9.885, 23.553], [6.635, 6.172, 13.724], [1.375, 1.21, 15.497], [4.826, 6.383, 19.957], [9.293, 5.107, 17.079], [9.152, 7.79, 16.151], [8.279, 1.741, 12.571], [7.338, 8.191, 15.326], [6.678, 7.528, 18.26], [3.256, 9.917, 17.821], [0.988, 1.723, 19.087], [4.046, 5.615, 16.933], [1.435, 2.459, 15.34], [4.008, 7.395, 17.574], [6.171, 9.966, 17.794], [10.157, 8.81, 17.321], [5.476, 0.593, 14.689], [8.28, 2.716, 13.552], [9.789, 6.783, 14.819], [5.674, 5.742, 14.606], [5.042, 6.667, 15.418]]}, "structure_after_r2SCAN": {"cell_angstrom": [10.5, 10.5, 29.0], "elements": "Si O Si O O O O O O Si O O O O Si Si O Si O Si O O O O Si O Si Si O O Si O O Si Si Si O O O Si O Si O O O Si Si Si Si O O O O O O O O O O O Si Si O O Si O O Si O O O O O O O Hf Hf O O Hf O O O Hf O O Hf O Hf O O Hf O Hf O O Hf Hf O O Hf O O Hf O O O O Hf Hf Hf O O O O O Hf O Hf O O O O O O O O Hf Hf O O O Hf Hf Hf O O O O O O Hf Hf O O B O B Ga O O O O B Ga O O O O B B O B O", "tags": "00010100001101010001111001111001111101100101001000011001000111011110001111212111112121212121211111221211212122221112212222211211122122121222122211111111111111111111", "positions_angstrom": [[9.522, 5.212, 6.652], [1.116, 10.161, 7.862], [8.882, 2.516, 6.645], [1.503, 10.056, 11.784], [2.77, 6.05, 5.819], [8.577, 3.901, 13.163], [8.828, 3.955, 5.868], [6.67, 3.954, 9.218], [2.35, 8.626, 5.937], [1.227, 9.735, 6.272], [0.36, 8.144, 13.02], [9.922, 5.871, 12.246], [7.623, 1.512, 6.378], [4.641, 8.294, 10.295], [9.323, 7.994, 6.591], [3.397, 4.448, 9.381], [2.025, 3.406, 5.557], [4.542, 7.228, 9.102], [2.175, 1.933, 7.608], [2.753, 0.455, 11.291], [7.266, 10.33, 11.025], [0.822, 1.888, 9.77], [2.524, 1.985, 11.741], [5.944, 7.46, 8.284], [6.15, 8.318, 6.904], [4.07, 10.257, 11.903], [9.645, 7.111, 13.221], [10.006, 8.313, 9.614], [2.871, 0.334, 9.674], [8.635, 5.38, 8.019], [1.447, 2.0, 6.15], [5.556, 8.349, 12.796], [6.068, 2.106, 11.156], [6.788, 7.623, 13.527], [9.528, 4.344, 11.934], [1.427, 2.886, 10.924], [1.71, 0.561, 5.429], [4.263, 3.129, 9.652], [5.023, 4.354, 14.395], [3.375, 7.465, 6.388], [9.518, 6.581, 5.809], [6.829, 0.998, 12.066], [7.717, 8.217, 6.484], [4.256, 5.774, 9.756], [3.365, 7.484, 8.013], [2.111, 4.739, 6.533], [1.395, 8.445, 11.843], [8.258, 4.146, 8.994], [6.875, 0.624, 7.544], [3.033, 4.495, 7.828], [9.944, 7.774, 8.098], [0.854, 10.415, 15.47], [0.3, 3.361, 11.95], [5.924, 9.937, 6.996], [8.842, 2.826, 8.243], [9.93, 9.941, 9.971], [4.935, 7.755, 5.932], [0.576, 4.932, 7.031], [10.242, 9.147, 5.903], [0.787, 7.784, 10.456], [8.287, 9.828, 9.897], [5.784, 2.662, 9.657], [5.98, 1.523, 8.536], [8.391, 8.177, 10.009], [4.312, 8.65, 11.823], [8.898, 4.307, 10.455], [8.224, 7.854, 12.851], [1.67, 0.915, 8.76], [10.326, 1.927, 6.273], [8.086, 10.448, 8.389], [2.077, 4.237, 10.293], [2.902, 7.899, 12.174], [8.077, 8.682, 19.493], [0.647, 3.034, 19.147], [0.74, 4.603, 23.239], [6.159, 2.251, 19.14], [7.745, 6.048, 21.709], [7.55, 3.662, 18.954], [5.204, 4.903, 17.079], [2.949, 7.953, 19.106], [2.123, 4.876, 15.549], [0.208, 5.845, 19.552], [5.988, 2.212, 21.233], [9.44, 4.264, 19.374], [0.733, 2.16, 23.177], [0.752, 0.656, 19.499], [2.488, 3.455, 22.816], [4.787, 3.834, 19.452], [5.99, 3.462, 22.82], [8.784, 6.435, 17.262], [4.243, 9.854, 23.236], [5.918, 5.562, 18.823], [9.486, 7.455, 21.218], [3.002, 3.039, 19.233], [7.255, 0.658, 19.576], [-0.051, 1.471, 17.5], [6.243, 9.27, 19.32], [0.732, 9.994, 17.594], [5.993, 10.182, 21.423], [7.745, 9.86, 23.234], [4.14, 0.758, 16.934], [2.493, 4.926, 21.424], [4.703, 1.658, 15.047], [1.235, 3.639, 16.681], [9.489, 10.181, 21.412], [2.475, 4.611, 18.058], [2.487, 2.205, 21.228], [4.235, 1.315, 19.322], [4.243, 0.797, 21.714], [9.492, 8.709, 22.802], [0.74, 0.794, 21.701], [9.481, 2.209, 21.222], [7.521, 2.428, 14.685], [4.651, 9.882, 15.137], [2.664, 2.187, 17.341], [7.741, 2.167, 23.185], [4.243, 6.044, 21.712], [6.011, 0.479, 13.375], [2.494, 8.707, 22.806], [6.003, 7.46, 21.227], [2.496, 7.454, 21.223], [2.494, 10.178, 21.415], [4.237, 4.606, 23.244], [7.961, 5.95, 19.63], [4.28, 9.09, 19.802], [0.742, 7.412, 23.172], [5.716, 2.122, 17.221], [6.138, 3.392, 15.695], [9.501, 7.516, 18.989], [7.752, 7.416, 23.184], [5.992, 4.933, 21.43], [7.672, 4.665, 16.146], [7.74, 0.801, 21.707], [0.742, 6.04, 21.705], [5.143, 8.195, 16.332], [4.235, 2.162, 23.19], [9.796, 4.335, 17.259], [4.248, 7.413, 23.182], [7.742, 4.61, 23.241], [9.491, 4.927, 21.42], [0.901, 8.432, 18.96], [5.998, 8.71, 22.812], [9.488, 3.456, 22.812], [0.743, 9.854, 23.227], [6.379, 6.061, 13.53], [0.791, 1.14, 15.179], [4.228, 6.333, 19.628], [8.73, 5.123, 16.774], [8.702, 7.778, 15.954], [8.22, 1.646, 12.575], [6.976, 8.097, 15.15], [6.102, 7.467, 17.978], [2.715, 9.839, 17.531], [0.375, 1.725, 18.754], [3.49, 5.557, 16.555], [0.813, 2.386, 14.996], [3.462, 7.332, 17.203], [5.578, 9.902, 17.505], [9.606, 8.839, 17.132], [5.138, 0.51, 14.433], [8.13, 2.66, 13.513], [9.578, 6.752, 14.776], [5.303, 5.667, 14.294], [4.62, 6.591, 15.067]]}, "run_times": ["melt and quench of 2 cells with the learned potential PET-MAD, 64 runs (164 atoms): 2,203 to 5,410 s each on 4 vCPUs (AMD EPYC, Intel Xeon).", "r²SCAN relaxation, 128 runs (164 atoms): 99 to 746 s each on 16 vCPUs (AMD EPYC, Intel Xeon).", "HSE06 single point, 4 runs (164 atoms): 382 to 985 s each on 16 vCPUs (AMD EPYC, Intel Xeon)."]}